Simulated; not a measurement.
{"series": "on α-cristobalite SiO₂(101) with 4.9 single silanols per nm²: first a precursor of Si binds at O–H and loses NMe₂ as HNMe₂; and in this step the radical O replaces the grafted group's Me, which leaves as a radical", "what_changes": "the rest of the precursor", "about": "These values are gathered from the members' own records, and the series may have further members that aren't given here. A pair of members is compared in the methods that have both. The methods disagree on it if two put it in opposite orders, each by more than any stated margin, and it's otherwise too close to tell if one is within that margin. Signs are counted likewise. A percentage is null where the mean size is within the margin. Agreement between methods doesn't show that they're right.", "quantities": [{"quantity": "the reaction energy, in eV", "methods_and_checks": ["Plane-wave PAW DFT on slabs in VASP 6.6.1, with no zero-point terms. A learned potential proposed the structures, r²SCAN+rVV10 converged them, and any other method is a single point on those. This sort of step hasn't been checked against measurements. Where 17 of our saddles' energies from the gas were set against experiments, mostly for small molecules on silicon and metals, r²SCAN+rVV10 was off by 0.38 eV on average (70% of their mean size), and too low in 16. On the same structures the error was 0.30 eV (55%) in rev-vdW-DF2, 0.28 eV (51%) in RPBE. These checks, and any counts of repeated searches, are from calculations in our DFT code, another code. On our DFT code's structures for 81 cases, VASP's barriers and energies differed from that code's by a mean 0.016 eV in r²SCAN+rVV10 (1.4% of their mean size), by 0.009 eV or less in HSE06-D3(BJ) and RPBE (under 1%), and by 0.031 eV in rev-vdW-DF2 (3%). In the 38 quickest of 64 cases that were repeated whole, r²SCAN+rVV10's values differed by a median 0.013 eV (1%). But three of those searches ended with another path or site, and had values up to fourfold, or 1.5 eV, apart. RPBE has no dispersion term, so can put a state that dispersion binds, as it does a large adsorbed molecule, far too high. The methods' agreement is therefore also counted without it."], "members": [{"member": "SiMe₂(NMe₂)₂", "r²SCAN+rVV10": -2.36, "HSE06-D3(BJ)": -1.95, "rev-vdW-DF2": -2.28, "RPBE": -2.09}, {"member": "SiMe₃(NMe₂)", "note": "Its own record lists a doubt. Its radical was aimed by rule.", "r²SCAN+rVV10": -1.57, "HSE06-D3(BJ)": -1.14, "rev-vdW-DF2": -1.65, "RPBE": -1.57}], "agreement": {"margin": 0.03, "all methods but RPBE": {"on_each_member's_sign": {"agree": 2, "disagree": 0}, "on_each_pair's_order": {"agree": 1, "disagree": 0}}, "all methods": {"on_each_member's_sign": {"agree": 2, "disagree": 0}, "on_each_pair's_order": {"agree": 1, "disagree": 0}}, "HSE06-D3(BJ) against r²SCAN+rVV10": {"on_each_member's_sign": {"agree": 2, "disagree": 0}, "on_each_pair's_order": {"agree": 1, "disagree": 0}, "mean_difference": 0.42, "mean_absolute_difference_as_percent_of_the_mean_size": 21.4, "mean_absolute_difference_in_changes_between_members_as_percent_of_their_mean_size": 2.5}, "rev-vdW-DF2 against r²SCAN+rVV10": {"on_each_member's_sign": {"agree": 2, "disagree": 0}, "on_each_pair's_order": {"agree": 1, "disagree": 0}, "mean_difference": 0.0, "mean_absolute_difference_as_percent_of_the_mean_size": 4.1, "mean_absolute_difference_in_changes_between_members_as_percent_of_their_mean_size": 20.3}, "RPBE against r²SCAN+rVV10": {"on_each_member's_sign": {"agree": 2, "disagree": 0}, "on_each_pair's_order": {"agree": 1, "disagree": 0}, "mean_difference": 0.135, "mean_absolute_difference_as_percent_of_the_mean_size": 6.9, "mean_absolute_difference_in_changes_between_members_as_percent_of_their_mean_size": 34.2}}}]}